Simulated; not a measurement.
{"formula": "Y3CrAl3Si2", "space_group": "P-62m", "property": "magnetocrystalline anisotropy and orbital moments", "method": {"name": "r²SCAN with spin–orbit coupling, in the projected form, by second variation, summed by tetrahedra", "program": "dft", "known_error": "On 20 ferromagnetic metals in our tests, given their measured structures and orders, it had the measured easy direction for 16 and the anisotropy constant within a factor of two for 10, but another order can reverse its sign. r²SCAN has no unique form for spins that can tilt. On 60 random magnets with small cells, in the DFT code but with smearing, older PAW data and coarser k-meshes, the spin–orbit part in its multicollinear form, which we trust less, differed from the projected form's by a median of 21%, and had the other sign for 6. In the projected form, second variation came within 10% of self-consistent runs for 56 of the 58 of those that had both."}, "notes": ["These values belong to the calculated collinear order, which may well not be the real one, and another order would have others.", "The anisotropy is for 0 K, and includes the dipolar energy. We haven't tested the orbital moments against measurements.", "The remaining notes are on the crystal's structure and ground state.", "r²SCAN puts the magnetic metals Cr, Fe and Co too low in energy beside many of their compounds, so one that has been made can seem unstable, most of all where that element is among its competing phases.", "r²SCAN can give a metal moments that are too large, or that the real one lacks, and can choose the wrong order."], "caution": "The crystal's structure or ground state is in some doubt; see the notes after the results.", "values": {"anisotropy_constant_MJ_per_m3": 0.05, "anisotropy_energy_meV_per_magnetic_atom": 0.055, "easy_axis": "c", "hard_axis": "[210]", "direction_is_clear_of_the_k_point_error": true, "orbital_moments_μB": {"spins along c": {"Y": -0.002, "Cr": -0.014}, "spins along b": {"Y": -0.003, "Cr": -0.009}}}, "structure": {"cell": {"a": 6.905, "c": 4.273}, "sites": [["Y", "3f", 0.4174, 0, 0], ["Cr", "1a", 0, 0, 0], ["Al", "3g", 0.759, 0, 0.5], ["Si", "2d", "1/3", "2/3", 0.5]], "relaxed_in": "r²SCAN", "starting_structure": "a calculated one from the Alexandria database"}, "ground_state": {"method": "r²SCAN", "program": "dft", "energy_above_hull_meV_per_atom": 14, "magnetic_order": "antiferromagnetic", "kind_of_order_is_decided_in_this_method": false}, "notes_on_the_results": {"notes": ["In the calculated order, spins are parallel out to 4.27 Å, and opposed in 2/3 of the Cr–Cr pairs at 6.90 Å and in 2/3 at 8.12 Å. The real crystal's pattern can be another.", "Spin–orbit coupling is added to the collinear state by second variation. In r²SCAN the spin moments within atomic spheres are Y ±0.06 and 0.00; Cr ±3.06; Al ±0.05 μB.", "The easiest direction is c. Spins along b cost 0.055 meV per magnetic atom more, and along [210], the hardest, 0.096. The barrier between the first two is K = 0.050 MJ/m³, to within about 0.003 from the k-points and how they are summed. The order has less symmetry than the crystal, and this is for the domain whose spins are reversed by the shortest step along [110] and kept by that along b.", "In meV per magnetic atom, the energy along b less that along c is made of +0.0384 from spin–orbit coupling in second variation with smearing, +0.0034 from removing the smearing and +0.0132 from the dipolar fields between the atoms (without a sample's shape). Half the change in each element's spin–orbit energy is Y +0.0540, Cr −0.0317, Al +0.0101, Si +0.0052. That splits what two elements cause together equally between them, and would add up to the first part if second order were exact.", "Orbital moments are means over a site's atoms, projected on orthogonalised (Löwdin) atomic orbitals, in second variation, and positive where parallel to the atom's spin.", "The dipolar part is summed over the spin density of the run without spin–orbit coupling. It leaves out each atom's field on itself, taking an atom to be all the points that lie nearest to it. With touching spheres as the atoms, it would be +0.009 meV per magnetic atom, in place of +0.013.", "In its projected form, r²SCAN sees the spin density only along the direction that is being tested, so a tilt of the spins away from that direction has no exchange field.", "The finest k-mesh has 1,296 points. The directions' energies are summed on it by tetrahedra, which have no smearing but converge more slowly with the k-mesh. The density, the spin and orbital moments and the elements' shares have a Gaussian smearing of 0.1 eV. The PAW data and the cutoff, of 528 eV, are the defaults of the DFT code.", "The remaining notes are on the crystal's structure and ground state.", "The magnetic order is undecided, since the lowest states are too close to rank with confidence."]}, "run_times": {"this_property": ["r²SCAN single point (18 atoms, 162 k-points, spin-polarised): 20 s on 8 vCPUs (Intel Xeon).", "NumPy and SciPy, dipolar sum over the spin density: 5 s on 8 vCPUs (Intel Xeon).", "r²SCAN single point with force-theorem magnetic anisotropy, continued from the converged state (18 atoms, 162 k-points, 1,296-point k-mesh for the non-self-consistent bands, spin-polarised): 5.1 min on 8 vCPUs (Intel Xeon).", "Together these used 44 vCPU-minutes."]}}